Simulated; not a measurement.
{"material": "P6/mmm HfB₂(0001) on Fm-3m Al(111)", "family": "joints between two conductors", "design": {"substrate": "Al", "film": "HfB2", "fit": 1}, "method": "One abrupt interface between two stoichiometric slabs in vacuum, at 0 K, with the film strained to the substrate. Indices are on the axes of each space group's standard setting. Each crystal was relaxed beforehand in r²SCAN+rVV10 in VASP. The learned potential PET-MAD ranked its faces and endings, and with D3 chose the arrangement, and but for magnetic metals and some other magnets set the film's thinning and inner displacements and each slab's far face, which DFT holds as they are. r²SCAN+rVV10 in our DFT code (PAW, 480 eV, dipole correction) relaxed up to 6 Å on each side of the interface, and the same atoms of each slab alone, for up to three pairs of endings. The values are those of the pair with the highest work of separation less the cost of its two cuts, which is the potential's less what the bare slabs gain in DFT.", "check_against_measurements": {"summary": "The works were compared with published values for 30 pairs. The 6 pairs of solid elements, whose values rest on estimated surface energies, were 0.27 J/m² off (root mean square), but the 24 of a metal on a carbide, nitride or boride, mostly measured as liquid drops and then raised by 28% (the median by which the solid metals' calculated surface energies exceed their liquids' measured surface tensions), were 1.3 J/m² too high on average, and their differences hardly beat predicting none (1.15 against 1.26 J/m²). The work functions of 41 faces, nearly all of elements, were 0.31 eV off, and 0.11 eV too low on average. Works between other compounds, and the distance, are unchecked. About a fifth of the library was added after this comparison: most of its magnets, ordered alloys and semimetals, every crystal of over 24 atoms, and those with Pr, Nd or a noble gas.", "properties": {"work of separation": {"bar": "missed, with an error in a change of 1.18 J/m², against a bar of 0.45 and 1.44 for predicting no change", "least_change_taken_as_resolved": "1.45 J/m²"}, "contact potential": {"bar": "missed, with an error in a change of 0.41 eV, against a bar of 0.30 and 0.82 for predicting no change", "least_change_taken_as_resolved": "0.45 eV"}}}, "warnings": ["Nothing tests how far the two crystals would react in time, or whether this interface could be grown. Other faces, endings or oxygen contents can give very different values."], "substrate": {"formula": "Al", "space_group": "Fm-3m", "lattice_lengths_A": [3.978, 3.978, 3.978], "face": "(111)", "cells_in_the_ending": 1, "outer_planes_before_relaxing": "Al, Al at 2.3 Å", "bare_work_function_eV": 4.1}, "film": {"formula": "HfB2", "space_group": "P6/mmm", "lattice_lengths_A": [3.133, 3.133, 3.475], "face": "(0001)", "cells_in_the_ending": 1, "outer_planes_before_relaxing": "Hf, B₂ at 1.7 Å", "on_the_relaxed_bare_face": "each element's outermost atom lies at a depth of 0.0 Å for Hf and 1.7 Å for B", "note": "The lattice lengths are the unstrained crystal's, and the bare levels the strained film's.", "bare_work_function_eV": 4.82}, "fit": "7 cells of HfB₂(0001) on 9 of Al(111), with [1-540] along [10-1], in 61.7 Å² and 138 atoms; the film is strained by +1.8% and +1.8% in the plane and −0.5% along its normal", "values": {"work_of_separation_J_per_m2": 3.63, "shortest_distance_across_A": 2.72, "contact_potential_eV": 0.73}, "standard_errors": {}, "definitions": {"work_of_separation_J_per_m2": "The energy to part the interface into two relaxed slabs, with the film still strained.", "shortest_distance_across_A": "The shortest distance between an atom of the substrate and one of the film.", "contact_potential_eV": "The film's work function less the substrate's, on the bare faces that join."}, "search": ["the learned potential PET-MAD, with D3's dispersion, relaxed 32 placings of 2 pairs of endings, and has a work of separation of 4.11 J/m² for this one", "HfB₂ ends, before relaxing and in one cell of its face, in Hf, B₂ at 1.7 Å"], "other_endings": ["in the same DFT with HfB₂ ending in B₂, Hf at 1.7 Å, which ranks 0.43 J/m² behind: contact potential +2.12 eV and work of separation 3.22 J/m², with a bare work function of 6.21 eV for HfB₂ and B–Al nearest across (its joined cell's furthest atom, of Al, moved 0.35 Å)"], "bonding": "shortest distance across 2.72 Å (Hf–Al, the film's atom first); contacts within 1.17 times their covalent radii and 0.7 Å of both atoms' shortest: Hf–Al 35.7 per nm² at 2.72–3.40 Å", "structure": {"cell_A": [[8.438, 0.0, 0.0], [-4.219, 7.308, 0.0], [0.0, 0.0, 40.32]], "symbols": "Al Al Al Al Al Al Al Al Al Al Al Al Al Al Al Al Al Al Al Al Al Al Al Al Al Al Al Al Al Al Al Al Al Al Al Al Al Al Al Al Al Al Al Al Al Al Al Al Al Al Al Al Al Al B B Hf B B Hf B B Hf B B Hf B B Hf B B Hf B B Hf B B Hf B B Hf B B Hf B B Hf B B Hf B B Hf B B Hf B B Hf B B Hf B B Hf B B Hf B B Hf B B Hf B B Hf B B Hf B B Hf B B Hf B B Hf B B Hf B B Hf B B Hf", "substrate_atoms": 54, "positions_from_the_learned_potential_A": [[1.4, 0.8, 7.3], [0.0, 1.62, 9.62], [0.0, 0.0, 11.92], [1.41, 0.81, 14.21], [-0.0, 1.63, 16.5], [0.25, 0.11, 18.82], [-0.0, 3.24, 7.3], [-1.4, 4.06, 9.62], [-1.41, 2.44, 11.92], [-0.0, 3.25, 14.21], [-1.38, 4.04, 16.49], [6.96, 2.17, 18.82], [-1.41, 5.67, 7.3], [-2.81, 6.49, 9.62], [5.63, 4.87, 11.92], [-1.41, 5.68, 14.21], [-2.8, 6.47, 16.53], [5.76, 4.46, 18.72], [4.22, 0.8, 7.3], [2.81, 1.62, 9.62], [2.81, 0.0, 11.92], [4.22, 0.81, 14.21], [2.77, 1.61, 16.48], [-1.44, 7.16, 18.84], [2.81, 3.24, 7.3], [1.41, 4.06, 9.62], [1.41, 2.44, 11.92], [2.81, 3.25, 14.21], [1.42, 4.09, 16.53], [1.19, 2.63, 18.81], [1.4, 5.67, 7.3], [0.0, 6.49, 9.62], [-0.0, 4.87, 11.92], [1.41, 5.68, 14.21], [-0.0, 6.5, 16.51], [0.14, 4.96, 18.84], [7.03, 0.8, 7.3], [5.63, 1.62, 9.62], [5.63, 0.0, 11.92], [7.03, 0.81, 14.21], [5.59, 1.62, 16.52], [5.48, 0.1, 18.84], [5.62, 3.24, 7.3], [4.22, 4.06, 9.62], [4.22, 2.44, 11.92], [5.63, 3.25, 14.21], [4.22, 4.07, 16.46], [3.78, 2.53, 18.71], [4.22, 5.67, 7.3], [2.81, 6.49, 9.62], [2.81, 4.87, 11.92], [4.22, 5.68, 14.21], [2.82, 6.54, 16.49], [3.11, 5.2, 18.72], [3.6, 0.95, 33.02], [2.99, 2.69, 33.02], [4.8, 2.34, 31.45], [3.59, 0.95, 29.7], [2.99, 2.69, 29.7], [4.8, 2.34, 28.0], [3.59, 0.95, 26.27], [2.99, 2.69, 26.27], [4.8, 2.34, 24.55], [3.6, 0.95, 22.83], [3.0, 2.68, 22.83], [4.89, 2.33, 21.17], [1.18, 3.04, 33.02], [0.58, 4.77, 33.02], [2.39, 4.43, 31.45], [1.18, 3.03, 29.7], [0.58, 4.78, 29.7], [2.39, 4.43, 28.0], [1.18, 3.04, 26.27], [0.58, 4.78, 26.27], [2.39, 4.42, 24.55], [1.18, 3.02, 22.84], [0.57, 4.77, 22.85], [2.33, 4.35, 21.17], [-3.64, 7.21, 33.02], [-0.02, 1.64, 33.02], [1.78, 1.29, 31.45], [-3.64, 7.21, 29.7], [-0.02, 1.64, 29.7], [1.78, 1.3, 28.0], [-3.64, 7.21, 26.27], [-0.02, 1.64, 26.27], [1.78, 1.3, 24.56], [-3.65, 7.22, 22.84], [-0.03, 1.64, 22.82], [1.81, 1.28, 21.17], [-1.23, 5.12, 33.02], [-1.83, 6.86, 33.02], [-0.03, 6.51, 31.45], [-1.23, 5.12, 29.7], [-1.83, 6.86, 29.7], [-0.02, 6.52, 28.0], [-1.23, 5.12, 26.27], [-1.83, 6.86, 26.27], [-0.03, 6.52, 24.56], [-1.24, 5.13, 22.83], [-1.84, 6.87, 22.85], [-0.03, 6.52, 21.22], [6.61, 1.99, 33.02], [6.0, 3.73, 33.02], [-0.63, 3.38, 31.45], [6.61, 1.99, 29.7], [6.0, 3.73, 29.7], [-0.63, 3.38, 28.0], [6.6, 1.99, 26.27], [6.0, 3.73, 26.27], [-0.63, 3.38, 24.56], [6.62, 1.99, 22.84], [6.0, 3.75, 22.83], [-0.63, 3.41, 21.16], [1.79, 6.17, 33.02], [5.4, 0.6, 33.02], [7.21, 0.25, 31.45], [1.78, 6.17, 29.7], [5.4, 0.6, 29.7], [7.21, 0.25, 28.0], [1.78, 6.17, 26.27], [5.4, 0.6, 26.27], [7.21, 0.25, 24.56], [1.78, 6.15, 22.83], [5.41, 0.6, 22.85], [7.18, 0.24, 21.17], [4.2, 4.08, 33.02], [3.59, 5.82, 33.02], [-3.04, 5.47, 31.45], [4.19, 4.08, 29.7], [3.59, 5.82, 29.7], [-3.04, 5.47, 28.0], [4.19, 4.08, 26.27], [3.59, 5.82, 26.27], [-3.04, 5.47, 24.55], [4.19, 4.08, 22.81], [3.58, 5.81, 22.83], [-3.08, 5.56, 21.16]], "relaxed_positions_A": [[1.4, 0.8, 7.3], [0.0, 1.62, 9.62], [0.0, 0.0, 11.92], [1.41, 0.81, 14.21], [0.02, 1.61, 16.53], [0.25, 0.05, 18.86], [-0.0, 3.24, 7.3], [-1.4, 4.06, 9.62], [-1.41, 2.44, 11.92], [0.0, 3.25, 14.21], [-1.36, 4.02, 16.48], [6.97, 2.19, 18.84], [-1.41, 5.67, 7.3], [-2.81, 6.49, 9.62], [5.63, 4.87, 11.92], [-1.41, 5.68, 14.21], [-2.77, 6.46, 16.53], [5.79, 4.55, 18.71], [4.22, 0.8, 7.3], [2.81, 1.62, 9.62], [2.81, 0.0, 11.92], [4.22, 0.81, 14.21], [2.81, 1.59, 16.48], [-1.39, 7.24, 18.87], [2.81, 3.24, 7.3], [1.41, 4.06, 9.62], [1.41, 2.44, 11.92], [2.81, 3.25, 14.21], [1.44, 4.07, 16.52], [1.27, 2.59, 18.84], [1.4, 5.67, 7.3], [0.0, 6.49, 9.62], [0.0, 4.87, 11.92], [1.41, 5.68, 14.21], [0.02, 6.47, 16.5], [0.11, 4.9, 18.86], [7.03, 0.8, 7.3], [5.63, 1.62, 9.62], [5.63, 0.0, 11.92], [7.03, 0.81, 14.21], [5.64, 1.6, 16.52], [5.57, 0.02, 18.86], [5.62, 3.24, 7.3], [4.22, 4.06, 9.62], [4.22, 2.44, 11.92], [5.63, 3.25, 14.21], [4.25, 4.05, 16.46], [3.93, 2.48, 18.66], [4.22, 5.67, 7.3], [2.81, 6.49, 9.62], [2.81, 4.87, 11.92], [4.22, 5.68, 14.21], [2.84, 6.51, 16.49], [3.11, 5.11, 18.73], [3.6, 0.93, 33.1], [2.99, 2.67, 33.1], [4.8, 2.32, 31.53], [3.59, 0.93, 29.79], [2.99, 2.67, 29.79], [4.8, 2.32, 28.08], [3.59, 0.93, 26.36], [2.99, 2.67, 26.36], [4.8, 2.33, 24.64], [3.6, 0.94, 22.91], [3.0, 2.67, 22.9], [4.87, 2.31, 21.21], [1.18, 3.02, 33.1], [0.58, 4.76, 33.1], [2.39, 4.41, 31.53], [1.18, 3.02, 29.79], [0.58, 4.76, 29.79], [2.39, 4.41, 28.08], [1.18, 3.02, 26.36], [0.58, 4.76, 26.36], [2.39, 4.41, 24.64], [1.18, 3.01, 22.92], [0.58, 4.76, 22.92], [2.33, 4.36, 21.22], [-3.64, 7.2, 33.1], [-0.02, 1.62, 33.1], [1.78, 1.28, 31.53], [-3.64, 7.19, 29.79], [-0.02, 1.63, 29.79], [1.78, 1.28, 28.08], [-3.64, 7.2, 26.36], [-0.02, 1.63, 26.36], [1.78, 1.28, 24.64], [-3.65, 7.2, 22.92], [-0.02, 1.63, 22.9], [1.8, 1.25, 21.24], [-1.23, 5.11, 33.1], [-1.83, 6.84, 33.1], [-0.02, 6.5, 31.53], [-1.23, 5.11, 29.79], [-1.83, 6.85, 29.79], [-0.02, 6.5, 28.08], [-1.23, 5.11, 26.36], [-1.83, 6.85, 26.36], [-0.02, 6.5, 24.64], [-1.24, 5.11, 22.91], [-1.83, 6.85, 22.92], [-0.02, 6.49, 21.26], [6.61, 1.98, 33.1], [6.01, 3.71, 33.1], [-0.63, 3.37, 31.53], [6.61, 1.97, 29.79], [6.0, 3.71, 29.79], [-0.63, 3.37, 28.08], [6.61, 1.98, 26.36], [6.0, 3.72, 26.36], [-0.63, 3.37, 24.64], [6.61, 1.98, 22.92], [6.0, 3.72, 22.9], [-0.62, 3.39, 21.22], [1.79, 6.15, 33.1], [5.4, 0.58, 33.1], [7.21, 0.23, 31.53], [1.78, 6.15, 29.79], [5.4, 0.58, 29.79], [7.21, 0.24, 28.08], [1.78, 6.15, 26.36], [5.4, 0.58, 26.36], [7.21, 0.23, 24.64], [1.78, 6.14, 22.91], [5.41, 0.59, 22.92], [7.19, 0.24, 21.23], [4.2, 4.06, 33.1], [3.59, 5.8, 33.1], [-3.04, 5.45, 31.53], [4.2, 4.06, 29.79], [3.59, 5.8, 29.79], [-3.04, 5.46, 28.08], [4.19, 4.06, 26.36], [3.59, 5.8, 26.36], [-3.04, 5.45, 24.64], [4.19, 4.06, 22.89], [3.59, 5.8, 22.91], [-3.06, 5.53, 21.22]], "largest_force_eV_per_A": 0.026}, "run_times": ["structure search with the learned potential PET-MAD and D3 (138 atoms): 166 s on 16 vCPUs (AMD EPYC).", "r²SCAN+rVV10 relaxation of a slab in our DFT code, 5 runs (54 to 138 atoms): 17 to 179 s each on 16 vCPUs (AMD EPYC).", "r²SCAN+rVV10 single point of a slab in our DFT code, 5 runs (54 to 138 atoms): 11 to 208 s each on 16 vCPUs (AMD EPYC)."]}